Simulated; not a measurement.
{"formula": "K2Cu2NpTe4", "space_group": "C2/m", "property": "electric field gradients and quadrupole couplings", "method": {"name": "r²SCAN+rVV10", "program": "dft", "known_error": "In our tests on 74 crystals, none a known magnet or with a U, 83 quadrupole couplings lay typically 10% from the measured ones, but small ones can be far off, and in four salts with nearly degenerate d orbitals Fe's Mössbauer splittings were mostly 1.6 to 3 times too large."}, "notes": ["The gradients are for atoms at rest. Vzz is the tensor's principal value of largest size. A coupling is the size of eQVzz/h, for the isotope's tabulated quadrupole moment Q (Stone, IAEA, INDC(NDS)-0833, 2021). A site's number counts its element's sites in the structure's order.", "Spin–orbit coupling is left out, which can move the gradients at and beside Np and Te. In our tests it moved some heavy elements' by next to nothing, and Bi's in Bi₂Se₃ by over half.", "The gradients are those of the magnetic state, whose order, uneven filling of the orbitals or slight distortion can give a site a gradient or an asymmetry that the structure's symmetry forbids. Where it makes a site's atoms differ, the largest is given. An NQR line leaves out the hyperfine field of that order, which would split it.", "The remaining notes are on the crystal's structure and ground state.", "A partly filled 5f shell has several states in r²SCAN, and a calculation can end in one that is up to 0.1 eV per atom above the lowest, with another gap and another ranking of the magnetic orders.", "The ground state's moments on neptunium are the spins alone, without the orbital moments that spin–orbit coupling brings. The real moments on neptunium, and their order, may be quite different, or they may vanish.", "r²SCAN+rVV10 can choose the wrong magnetic order, or give one to a crystal that really has none."], "caution": "The crystal's structure or ground state is in some doubt; see the notes after the results.", "structure": {"cell": {"a": 15.731, "b": 4.316, "c": 8.35, "beta": 109.86}, "sites": [["K", "4i", 0.1346, 0, 0.5599], ["Cu", "4i", 0.3161, 0, 0.0082], ["Np", "2a", 0, 0, 0], ["Te", "4i", 0.2029, 0, 0.1842], ["Te", "4i", 0.4775, 0, 0.2426]], "relaxed_in": "r²SCAN+rVV10", "starting_structure": "a calculated one from the Alexandria database"}, "values": {"sites": {"K": {"Vzz_1e21_V_per_m2": -0.58, "asymmetry": 0.12, "isotope": "39K", "quadrupole_coupling_size_MHz": 0.851, "highest_NQR_line_MHz": 0.426}, "Cu": {"Vzz_1e21_V_per_m2": -1.17, "asymmetry": 0.78, "Vzz_axis": "along b", "isotope": "63Cu", "quadrupole_coupling_size_MHz": 6.23, "highest_NQR_line_MHz": 3.42}, "Np": {"Vzz_1e21_V_per_m2": null}, "Te1": {"Vzz_1e21_V_per_m2": -12.5, "asymmetry": 0.18}, "Te2": {"Vzz_1e21_V_per_m2": 13.2, "asymmetry": 0.15}}}, "ground_state": {"method": "r²SCAN+rVV10", "program": "dft", "energy_above_hull_meV_per_atom": 0, "magnetic_order": "antiferromagnetic"}, "notes_on_the_results": {"notes": ["In 10²¹ V/m², Vzz comes out as −1.13 (asymmetry 0.25) at Np. That isn't given as a value, since the f shell may be partly filled, and this calculation can't be relied on for which of its orbitals are filled.", "By Löwdin's projections, Cu's d orbitals hold 9.82 electrons, and dxy + dx²−y² − (dxz + dyz)/2 − dz² is −0.02, with z along the axis of Vzz. These counts move charge from anions to cations, so they compare only between sites with like neighbours, and to about 0.03 electron. A positive imbalance makes Vzz more positive, but uneven p orbitals, which aren't counted, often outweigh it.", "The remaining notes are on the crystal's structure and ground state.", "Against the structure on which the magnetic orders were first compared, the lowest one's relaxation strains the crystal by up to 1.3% and shifts atoms by up to 0.05 Å.", "The ground state's band edges weren't searched for again with spin–orbit coupling, so its gap with that may be too wide.", "In r²SCAN+rVV10, a gap as narrow as this crystal's is often half the real one, or less."]}, "run_times": {"this_property": ["r²SCAN+rVV10 single point with electric field gradients (18 atoms, 288 k-points, spin-polarised): 8.0 min on 16 vCPUs (Intel Xeon).", "r²SCAN+rVV10 single point (18 atoms, 288 k-points, spin-polarised): 12 min on 16 vCPUs (Intel Xeon).", "Together these used 5.4 vCPU-hours."]}}